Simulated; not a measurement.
{"formula": "V6IrSn", "space_group": "Pm-3", "property": "relaxed structure and formation energy", "method": {"name": "r²SCAN", "program": "dft", "known_error": "On alloys and other crystals with few anions or none in our tests, it missed measured formation enthalpies by 0.05 eV per atom and volumes by 1.5% on average. Its competing phases and elements may have used any of our builds. Put on one zero, their energies agreed within 0.13 meV per atom in nine of ten, but about one magnetic run in fifty ended in another state."}, "notes": ["A learned potential took the relaxation's first steps, and DFT finished it. No distortion of lower symmetry was looked for, except any that an order of spins or orbitals brings, so the crystal may be unstable against one.", "The values with spin–orbit coupling rest on a further run, with no atom moved. All the others leave it out.", "The hull is built from a list of measured and predicted phases of these elements, in the same method. Most of those were relaxed by a learned potential and then loosely by DFT, which in a few left the potential's cell as it was.", "In our tests the cohesive energies of 22 transition metals missed by 0.4 eV per atom on average, and a compound carries its elements' errors in proportion.", "The states at the Fermi level are averaged over about 0.1 eV.", "The formation energy is relative to bcc V, fcc Ir and grey Sn.", "Our list of phases has no other structure of this formula, so none was compared.", "r²SCAN puts grey tin, the reference for Sn, about 0.1 eV per atom too far below white tin, the metal (against the real difference in Mehl et al., arXiv:2010.07168). So a metal's formation energy can be about 0.1 eV too high for each Sn atom, as our fit to measured intermetallics also finds, with a wide scatter. That changes its energy above the hull only where elemental Sn is a competing phase."], "values": {"formation_energy_eV_per_atom": -0.287, "energy_above_hull_meV_per_atom": 68, "cohesive_energy_eV_per_atom": 5.09, "band_gap_eV": 0.0, "states_at_fermi_level_per_eV_per_atom": 0.9, "unenhanced_sommerfeld_coefficient_mJ_per_K2_per_mol_of_atoms": 2.13, "density_g_per_cm3": 9.02, "volume_Å3_per_atom": 14.19, "magnetic_order": "none", "formation_energy_with_spin_orbit_eV_per_atom": -0.293, "band_gap_with_spin_orbit_eV": 0.0, "states_at_fermi_level_with_spin_orbit_per_eV_per_atom": 0.92, "dimensions_of_bonding": 3, "is_polar": false, "nearest_neighbours_Å": {"V–V": 2.31, "V–Ir": 2.68, "V–Sn": 2.73}, "neighbours": {"V": "10 V (1 at 2.31, 1 at 2.53 and 8 at 2.97 Å), 2 Ir at 2.68 Å and 2 Sn at 2.73 Å", "Ir": "12 V at 2.68 Å [distorted icosahedron]", "Sn": "12 V at 2.73 Å [icosahedron]"}, "lowest_mixture_of_other_formulas": [{"formula": "V3Ir", "space_group": "Pm-3n", "share_of_atoms": 0.5, "formation_energy_eV_per_atom": -0.563, "structure_is_from": "the Materials Project"}, {"formula": "V3Sn", "space_group": "Pm-3n", "share_of_atoms": 0.5, "formation_energy_eV_per_atom": -0.147, "structure_is_from": "the Materials Project"}], "energy_above_that_mixture_meV_per_atom": 68}, "structure": {"cell": {"a": 4.842}, "sites": [["V", "6f", 0.2383, 0, 0.5], ["Ir", "1a", 0, 0, 0], ["Sn", "1b", 0.5, 0.5, 0.5]], "relaxed_in": "r²SCAN", "before_relaxation": {"source": "a calculated one, made by putting other elements into a structure from the Materials Project or the Crystallography Open Database and relaxing it with the learned potential PET-OMat", "space_group": "Pm-3", "cell": {"a": 4.867}, "sites": [["V", "6f", 0.2407, 0, 0.5], ["Ir", "1a", 0, 0, 0], ["Sn", "1b", 0.5, 0.5, 0.5]]}}, "notes_on_the_results": {"notes": ["No lower state came from starting with parallel or opposed spins."]}, "run_times": {"relaxation_and_ground_state": ["The learned potential PET-OMat, first guess at the structure, which DFT may not use (8 atoms): 8 s on 4 vCPUs (AMD EPYC).", "r²SCAN single point, 8 runs (8 atoms): from 6 s (432 k-points, light settings) to 43 s (432 k-points, spin-polarised, light settings) on 4 vCPUs (AMD EPYC), summing to 1.9 min.", "r²SCAN single point, 3 runs (16 atoms, spin-polarised, light settings): from 12 s (6×6×6 k-mesh) to 28 s (216 k-points) on 16 vCPUs (AMD EPYC), summing to 53 s.", "r²SCAN relaxation (8 atoms, 432 k-points, 5 steps): 16 s on 4 vCPUs (AMD EPYC).", "r²SCAN single point with band energies (8 atoms, 432 k-points, bands at 121 k-points): 14 s on 4 vCPUs (AMD EPYC).", "r²SCAN single point with density of states (8 atoms, 250 k-points, 2,000-point k-mesh for the density of states): 11 s on 4 vCPUs (AMD EPYC).", "r²SCAN+SOC single point with density of states (8 atoms, 250 k-points, 2,000-point k-mesh for the density of states): 13 s on 16 vCPUs (AMD EPYC).", "Together these used 29 vCPU-minutes."]}}